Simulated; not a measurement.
{"formula": "MgV2O6", "space_group": "C2/m", "property": "band gap's change with temperature", "method": {"name": "the non-adiabatic theory of Allen, Heine and Cardona, with r²SCAN's electrons and harmonic phonons from displaced atoms in a supercell", "program": "VASP 6.6.1, with our DFT code for the Born charges and the electronic permittivity; UPET 0.3.1 for the learned potentials; phonopy 4.13.0 to test the phonons; and our own scripts for the force constants, the longest polar waves and Fröhlich's estimate", "known_error": "In our tests on tetrahedral group IV, III–V and II–VI semiconductors, 12 slopes near 300 K were typically 12% off measurement, mostly too gentle, and 15 zero-point shifts 40% off (most against the values in Miglio et al., arXiv:2011.12765), mostly too large in size, but other crystals may err far more: in LiH the method missed nearly all of the gap's measured fall from 0 to 300 K."}, "notes": ["The phonons were calculated in one supercell, of 72 atoms and with one wave vector for its electrons, and interpolated to a mesh of 22×22×14, with a correction for longer polar waves.", "A broadening of the levels by 20 meV leaves the polar phonons' part of the slope unsure by about 20%, and usually too steep.", "Each shift, and each change of the cell, is from the static crystal, whose atoms are at rest. A band edge's shift is positive upward in energy. The edges' wave vectors are the ground state's, and a real or warm crystal may order its valleys otherwise. Excitons, spin–orbit coupling and the phonons' anharmonicity are left out.", "Fröhlich's binding, αħω, is what the field of the polar phonons alone would give a carrier at its band edge, and is only for comparison. Its mass is the square of the mean of √m over directions and over the edge's bands, a polar phonon's energy from the edge.", "A band edge's k is in the reciprocal vectors of the cell that is given.", "The remaining notes are on the crystal's structure and ground state.", "A real form can lie above another if it is made at high pressure or temperature. DFT can also misrank two forms, as r²SCAN puts rutile above anatase, and hcp Co above bcc.", "In our tests on thirteen oxides of pentavalent V, the gap in r²SCAN was from 13% narrower than the measured one to 30% wider, and more often wider."], "caution": "Some of these results are doubtful; see the notes after them.", "structure": {"cell": {"a": 9.327, "b": 3.439, "c": 6.784, "beta": 111.58}, "sites": [["Mg", "2a", 0, 0, 0], ["V", "4i", 0.1952, 0, 0.6596], ["O", "4i", 0.0416, 0, 0.7267], ["O", "4i", 0.3085, 0, 0.4364], ["O", "4i", 0.3488, 0, 0.8853]], "relaxed_in": "r²SCAN", "starting_structure": "a measured one from the Crystallography Open Database"}, "values": {"slope_at_300_K_meV_per_K": null, "zero_point_shift_meV": null, "shift_at_300_K_meV": null}, "ground_state": {"method": "r²SCAN", "program": "our DFT code", "energy_above_hull_meV_per_atom": 13, "band_gap_eV": 3.0, "magnetic_order": "none"}, "notes_on_the_results": {"notes": ["No value is given.", "In r²SCAN a phonon branch is imaginary or nearly so between the wave vectors that were calculated.", "Either the crystal is close to a distortion or the interpolation fails, and harmonic averages can't be trusted.", "The run's numbers follow all the same, and may be far off.", "Relaxed again for the vibrations, in the same cell, the atoms move by up to 0.01 Å.", "At a fixed lattice, zero-point motion moves the valence edge (at a point near k = (0.47, 0.36, 0.34)) by +287 meV and the conduction edge (at a point near k = (0.57, 0.4, −0.59)) by −270, and so the gap by −557.", "At 300 K these are +349, −339 and −688 meV.", "For comparison, the long-range field of polar phonons alone would bind a hole by 228 meV (α = 2.8, with ⟨√m⟩² = 2.3 electron masses), and an electron by 254 meV (α = 3.3, with ⟨√m⟩² = 2.9 electron masses).", "That is Fröhlich's αħω, with ε∞ = 4.7, ε₀ = 13.8 and a mean polar phonon of 80 meV.", "The phonons' mean energy is 52 meV.", "The atoms' root mean square displacements along one axis at 0 and 300 K are, in pm: O 5.9 and 9.7; Mg 5.6 and 9.8; V 3.8 and 7.7.", "The crystal distorts, or has imaginary modes at rest or under a slight strain, in the learned potential PET-OMAD, which relaxes the structure in place of DFT.", "The thermal expansion is left out, since in the learned potential PET-MAD, which relaxes the structure in place of DFT, the crystal's phonons, averaged over its pulls and pushes, have an imaginary mode of 67i cm⁻¹.", "It may be unstable, or turn so under a slight strain, but a potential can also invent such a mode.", "Without the expansion there are no totals.", "At a fixed lattice, the gap changes by −0.733 meV/K near 300 K.", "None of these shifts is settled.", "Halving that mesh moves the shifts at 0 and 300 K by 2 and 7 meV, and the slope by 0.02 meV/K.", "Some phonons come out imaginary or next to zero from the interpolation, and the imaginary ones are left out.", "A second run, in a wider supercell, could outlast the 20 hours that a run is given here.", "In VASP's runs for the vibrations, the gap between the wave vectors of the ground state's edges is 2.93 eV before any shift.", "The remaining notes are on the crystal's structure and ground state.", "The crystal lies 13 meV per atom above another structure of this formula, one built by analogy with a form of NiV₂O₆, in space group C2/c."]}, "run_times": {"this_property": ["Our DFT code, r²SCAN single point (9 atoms, 108 k-points): 6 s on 4 vCPUs (AMD EPYC).", "Our DFT code, r²SCAN DFPT permittivity and Born charges with their ground state (9 atoms, 108 k-points, further k-points of its own for the field's response): 5 s on 16 vCPUs (AMD EPYC).", "The learned potential PET-OMAD, relaxation, and quasi-harmonic phonons in supercells (9-atom unit cell): 1.8 min on 4 vCPUs (AMD EPYC).", "The learned potential PET-MAD, relaxation, and quasi-harmonic phonons in supercells (9-atom unit cell): 2.2 min on 4 vCPUs (AMD EPYC).", "Our DFT code, r²SCAN single point with band energies, 6 runs (9 atoms, 108 k-points): from 5 s (bands at 1 k-point) to 7 s (bands at 6 k-points) on 4 vCPUs (AMD EPYC), summing to 36 s."]}}